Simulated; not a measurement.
{"formula": "TlZrF5", "space_group": "P2_1/c", "property": "relaxed structure and formation energy", "method": {"name": "r²SCAN", "program": "our DFT code", "known_error": "On oxides and halides in our tests, it missed measured formation enthalpies by 0.07 eV per atom and volumes by 1% on average. Its competing phases and elements may have used one too. Put on one zero, their energies agreed within 0.13 meV per atom in nine of ten, but about one magnetic run in fifty ended in another state."}, "notes": ["A learned potential took the relaxation's first steps, and DFT finished it. No distortion of lower symmetry was looked for, except any that an order of spins or orbitals brings, so the crystal may be unstable against one.", "The values with spin–orbit coupling rest on a further run, with no atom moved. All the others leave it out. In our tests on six compounds, our DFT code and VASP differed by 0.01 eV per atom on average in the coupling's effect on the formation energy.", "The hull is built from a list of measured and predicted phases of these elements, in the same method. Most of those were relaxed by a learned potential and then loosely by DFT, which in a few left the potential's cell as it was.", "In our tests the cohesive energies of 22 transition metals missed by 0.4 eV per atom on average, and a compound carries its elements' errors in proportion.", "Without spin–orbit coupling, which lowers free atoms of Tl, Pb, Bi and Po, the cohesive energy is too high.", "A label such as F1 counts that element's sites, in the structure's order.", "The formation energy is relative to hcp Tl, ω-Zr (lower in r²SCAN than its usual form) and F₂ molecules.", "Our list of phases has no other structure of this formula, so none was compared.", "The gap of a halide in r²SCAN is typically 25 to 35% too narrow, by our tests.", "With spin–orbit coupling a gap in r²SCAN is usually too narrow, so it needn't be nearer the real one than the gap without."], "structure": {"cell": {"a": 7.311, "b": 7.959, "c": 7.954, "beta": 114.89}, "sites": [["Tl", "4e", 0.0652, 0.0404, 0.3016], ["Zr", "4e", 0.4882, 0.6623, 0.66], ["F", "4e", 0.1955, 0.7073, 0.5974], ["F", "4e", 0.2195, 0.2081, 0.6687], ["F", "4e", 0.3219, 0.0079, 0.9353], ["F", "4e", 0.4811, 0.7106, 0.9314], ["F", "4e", 0.4943, 0.5647, 0.2083]], "relaxed_in": "r²SCAN", "before_relaxation": {"source": "a measured one from the Crystallography Open Database", "space_group": "P2_1/c", "cell": {"a": 7.534, "b": 7.927, "c": 7.929, "beta": 116.78}, "sites": [["Tl", "4e", 0.069, 0.0284, 0.2975], ["Zr", "4e", 0.492, 0.6634, 0.6609], ["F", "4e", 0.2017, 0.7073, 0.5853], ["F", "4e", 0.2238, 0.2085, 0.6612], ["F", "4e", 0.3259, 0.0064, 0.9282], ["F", "4e", 0.4883, 0.7078, 0.9338], ["F", "4e", 0.4954, 0.563, 0.2104]]}}, "values": {"formation_energy_eV_per_atom": -3.494, "energy_above_hull_meV_per_atom": 0, "cohesive_energy_eV_per_atom": 5.23, "band_gap_eV": 5.2, "gap_is_direct": false, "least_direct_gap_eV": 5.27, "density_g_per_cm3": 6.18, "volume_Å3_per_atom": 14.99, "magnetic_order": "none", "formation_energy_with_spin_orbit_eV_per_atom": -3.465, "band_gap_with_spin_orbit_eV": 4.94, "least_direct_gap_with_spin_orbit_eV": 5.0, "dimensions_of_bonding": 3, "is_polar": false, "nearest_neighbours_Å": {"Zr–F": 2.01, "Tl–F": 2.69}, "neighbours": {"Tl": "8 F at 2.69 to 3.26 Å [3 more F at 3.38 to 3.41 Å]", "Zr": "8 F at 2.01 to 2.21 Å [ZrF₈ triangular dodecahedron]", "F1 and F2": "1 Zr at 2.01 to 2.03 Å and 3 Tl at 2.72 to 3.22 Å", "F3": "2 Zr at 2.16 and 2.21 Å (115° apart) and 1 Tl at 2.69 Å", "F4 and F5": "2 Zr at 2.06 to 2.21 Å (160 to 161° apart)"}, "shortest_distances_of_other_pairs_Å": {"Zr–Zr": 3.68, "Tl–Tl": 3.72, "Tl–Zr": 3.94}, "lowest_mixture_of_other_formulas": [{"formula": "Tl2ZrF6", "space_group": "C2/c", "share_of_atoms": 0.643, "formation_energy_eV_per_atom": -3.16, "structure_is_by_analogy": true}, {"formula": "ZrF4", "space_group": "P2_1/c", "share_of_atoms": 0.357, "formation_energy_eV_per_atom": -4.045, "structure_is_from": "the Materials Project"}], "energy_above_that_mixture_meV_per_atom": -18}, "measured": ["Measured at an unlisted temperature: a = 7.534 Å, b = 7.927 Å, c = 7.929 Å and β = 116.78° (Avignant et al., Journal of Solid State Chemistry 38, 121, 1981; COD 1534190). The relaxed volume is 0.7% smaller. In the measured cell, the relaxed fractional coordinates put every atom within 0.13 Å of its measured place.", "Measured: density 6.12 g/cm³ (single crystal).", "Measured: volume 15.10 Å³/atom (diffraction)."], "notes_on_the_results": {"notes": ["Through its 8 F, Tl shares edges with 6 Tl and 4 Zr, and corners with 2 Zr. Through its 8 F, Zr shares edges with 4 Tl and 1 Zr, and corners with 2 Tl and 4 Zr.", "No moments survive from a start with parallel spins.", "The band gap is indirect, from a point near k = (0.32, 0, −0.15) to the zone-boundary point k = (0.5, 0, 0). At their nearest, the two edges' k-points lie 0.25 Å⁻¹ apart. The least direct gap lies at a point near k = (0.38, 0.02, −0.04). Here k is in the reciprocal axes of the conventional cell."]}, "run_times": {"relaxation_and_ground_state": ["Our DFT code, r²SCAN single point (28 atoms, 24 k-points, spin-polarised): 9 s on 16 vCPUs (AMD EPYC).", "Our DFT code, r²SCAN single point (28 atoms, 16 k-points): 10 s on 4 vCPUs (AMD EPYC).", "Our DFT code, r²SCAN relaxation, 2 runs (28 atoms): 14 s (96 k-points, 2 steps) and 19 s (24 k-points, 8 steps) on 16 vCPUs (AMD EPYC).", "Our DFT code, r²SCAN single point with band energies, 5 runs (28 atoms, 24 k-points): from 8 s (bands at 10 k-points) to 18 s (bands at 85 k-points) on 16 vCPUs (AMD EPYC), summing to 55 s.", "Our DFT code, r²SCAN+SOC single point with band energies, 2 runs (28 atoms, 16 k-points): 22 s (bands at 15 k-points) and 25 s (with a search for the band edges over many further k-points) on 16 vCPUs (AMD EPYC).", "Together these used 39 vCPU-minutes."]}}